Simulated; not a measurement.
{"formula": "LiNiAcF6", "space_group": "P312", "property": "band gap", "method": {"name": "HSE06, without phonons or spin–orbit coupling, but for the values that name the coupling", "program": "dft", "known_error": "In our tests on 44 magnetic insulators of 3d metals, HSE06 missed the measured gap, mostly an edge of absorption, by 0.7 eV on average, and was usually too wide."}, "notes": ["The least direct gap is taken within one spin.", "HSE06's band edges were sought on its k-mesh, at points where the ground state's bands lie at or near their edges, and where its own levels pointed to a narrower gap. So a place that symmetry doesn't fix is usually taken from those bands, and is only rough.", "Excitations within a partly filled d shell can absorb light far below this gap.", "That is with the moments along c, and is only an estimate, since a magnet's band edges may be other states in the two methods.", "Coordinates of k are in the reciprocal axes of the conventional cell.", "The remaining notes are on the crystal's structure and ground state.", "r²SCAN+U can choose the wrong magnetic order, or give one to a crystal that really has none."], "caution": "The crystal's structure or ground state is in some doubt; see the notes after the results.", "structure": {"cell": {"a": 5.217, "c": 5.28}, "sites": [["Li", "1a", 0, 0, 0], ["Ni", "1c", "1/3", "2/3", 0], ["Ac", "1f", "2/3", "1/3", 0.5], ["F", "6l", 0.0374, 0.3362, 0.2168]], "relaxed_in": "r²SCAN+U (U = 2.4 eV on Ni)", "starting_structure": "a calculated one from the Alexandria database"}, "values": {"band_gap_eV": 6.54, "gap_type": "indirect, but nearly direct", "valence_top_at": "near k = (0.66, −0.33, 0.38)", "conduction_bottom_at": "L", "least_direct_gap_eV": 6.56, "least_direct_gap_at": "L", "band_gap_with_spin_orbit_eV": 6.51, "sizes_of_the_largest_moments_within_atomic_spheres_μB": {"Ni": 1.76}}, "ground_state": {"method": "r²SCAN+U", "program": "dft", "energy_above_hull_meV_per_atom": 75, "band_gap_eV": 5.47, "band_gap_with_spin_orbit_eV": 5.44, "magnetic_order": "ferromagnetic", "kind_of_order_is_decided_in_this_method": false}, "notes_on_the_results": {"notes": ["Both edges belong to the minority spin.", "The gap with spin–orbit coupling is HSE06's, less the 0.03 eV that the coupling takes from the gap in r²SCAN+U on this structure.", "The remaining notes are on the crystal's structure and ground state.", "The magnetic order is undecided, since the lowest states are too close to rank with confidence.", "The gap depends on the order: in r²SCAN+U and on the same k-points, another state, with opposed spins and no net moment, has a gap that is 0.05 eV wider."]}, "run_times": {"this_property": ["HSE06 single point with band energies (9 atoms, 4×4×4 k-mesh, bands at 3 k-points, spin-polarised): 82 s on 16 vCPUs (Intel Xeon)."]}}